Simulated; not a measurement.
{"formula": "CuGaTiTe3", "space_group": "P2_1/m", "property": "optical response and colour of a metal", "method": {"name": "r²SCAN+rVV10", "program": "dft", "known_error": "In our tests on 21 metals, its reflectance near 633 nm missed the measured one by 4 percentage points in the median, but by 19 to 28 in copper, TiN and AuAl₂, and in an earlier test by 38 in VN."}, "notes": ["The spectrum is that of independent particles, without local fields or spin–orbit coupling. The free electrons' damping isn't calculated, but taken as 0.1 eV. The transitions between bands are smeared by 0.1 eV, and their lifetimes, which would smooth peaks and dips, are left out.", "A reflectance is a flat surface's at normal incidence, and the colour is that of its mirror reflection in daylight. They and ε are means over polarisations. The film is free-standing and has that mean ε, and the sunlight is AM1.5G. The sphere is far smaller than the wavelength, and a value for a range is a mean over photon energy.", "The remaining notes are on the crystal's structure and ground state.", "r²SCAN+rVV10 puts Cu's and Ag's filled d levels too high, so such a compound's gap is typically 0.6 to 1.1 eV too narrow, and can close."], "caution": "Some of these results are doubtful; see the notes after them.", "values": {"unscreened_plasma_energy_of_free_electrons_eV": null, "polarisation_of_plasmon_and_onset": "none, as they are those of the mean ε", "lowest_plasmon_eV": null, "interband_onset_eV": null, "reflectance_percent": {"450 nm": 43, "550 nm": 48, "633 nm": 50, "650 nm": 50}, "permittivity_at_633_nm": {"ε1": 10, "ε2": 22}, "interband_ε2": {"0.5 eV": 13, "0.75 eV": 16, "1 eV": 13, "1.25 eV": 15, "1.5 eV": 19, "2 eV": 21, "3 eV": 14, "5 eV": 9.4}, "colour_CIELAB": {"L*": 75, "a*": 1, "b*": 5, "C*": 5}, "sunlight_absorbed_by_an_opaque_piece_percent": 53, "daylight_through_a_10_nm_film_percent": 25, "width_of_hyperbolic_range_eV": 0.0, "absorption_of_a_small_sphere_in_water_um2_per_um3": {"400 to 700 nm": 13, "700 to 1350 nm": 3.2}, "mean_interband_ε2_from_800_to_2500_nm": 15}, "structure": {"cell": {"a": 8.272, "b": 3.919, "c": 9.573, "beta": 107.98}, "sites": [["Cu", "2e", 0.0793, 0.25, 0.0908], ["Ga", "2e", 0.2401, 0.25, 0.7546], ["Ti", "2e", 0.7036, 0.25, 0.6802], ["Te", "2e", 0.0781, 0.25, 0.3585], ["Te", "2e", 0.5552, 0.25, 0.3656], ["Te", "2e", 0.7428, 0.25, 0.9696]], "relaxed_in": "r²SCAN+rVV10", "starting_structure": "a calculated one from the Alexandria database"}, "ground_state": {"method": "r²SCAN+rVV10", "program": "dft", "energy_above_hull_meV_per_atom": 127, "magnetic_order": "none"}, "notes_on_the_results": {"notes": ["In this method it is a semimetal, whose few free carriers depend on how the Fermi level is smeared. Their plasma energy comes out about 0.5 eV (0.7 along b, 0.4 at 8° from a and 0.2 nearly perpendicular to the ab plane), which is too rough to count as a value, and the plasmon gets none either.", "Up to 8 eV, the mean ε₂ of the transitions between bands has local peaks of 17 at 0.7 eV and 22 at 2.0 eV. It is already over 1 at 0.3 eV, the lowest energy that is looked at, so no onset is given.", "At 633 nm, depending on the polarisation, the reflectance runs from 48 to 53%, a contrast of 6 points by the unrounded values.", "The absorption of a small sphere of it in water has no strong, clear peak between 0.5 and 5 eV, but rises to 57 μm² per μm³ by 5 eV. The sphere's plasmon needs ε₁ near −3.5 and a small ε₂.", "From 4.23 eV to 4.48 eV, ε₁ is negative for one polarisation and positive for another. But to count as hyperbolic it has to be larger in size than ε₂ in both, and no such range is 0.05 eV wide. Within that stretch it comes nearest at 4.34 eV, where ε is −1.1 + 13i along b and 1.1 + 13i at 30° from a."]}, "run_times": {"this_property": ["r²SCAN+rVV10 single point with independent-particle optics (12 atoms, 192 k-points, 96-point k-mesh for the optics, 184 bands, k·p interpolation between the k-points): 60 s on 16 vCPUs (AMD EPYC)."]}}